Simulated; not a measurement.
{"formula": "Sc6Rh5Ir", "space_group": "Cmmm", "property": "optical response and colour of a metal", "method": {"name": "r²SCAN", "program": "dft", "known_error": "In our tests on 21 metals, its reflectance near 633 nm missed the measured one by 4 percentage points in the median, but by 19 to 28 in copper, TiN and AuAl₂, and in an earlier test by 38 in VN."}, "notes": ["The spectrum is that of independent particles, without local fields or spin–orbit coupling. The free electrons' damping isn't calculated, but taken as 0.1 eV. The transitions between bands are smeared by 0.1 eV, and their lifetimes, which would smooth peaks and dips, are left out.", "A reflectance is a flat surface's at normal incidence, and the colour is that of its mirror reflection in daylight. They and ε are means over polarisations. The film is free-standing and has that mean ε, and the sunlight is AM1.5G. The sphere is far smaller than the wavelength, and a value for a range is a mean over photon energy. The dip is the lowest clear local minimum from 390 to 750 nm, and its place is only rough.", "The lowest plasmon is taken as the first energy at which ε₁ rises through zero with an ε₂ under 2, or under 5 if that zero is sharp. The strongest peak of energy loss can lie far higher. Over 8 eV ε₁ often grazes zero, so the plasmon can be many eV wide, and another zero could have counted. Its energy hasn't been tested against measurement."], "structure": {"cell": {"a": 4.541, "b": 13.623, "c": 6.419}, "sites": [["Sc", "4k", 0, 0, 0.2503], ["Sc", "8n", 0, 0.3335, 0.25], ["Rh", "2b", 0.5, 0, 0], ["Rh", "4i", 0, 0.1667, 0], ["Rh", "4j", 0, 0.1671, 0.5], ["Ir", "2c", 0.5, 0, 0.5]], "relaxed_in": "r²SCAN", "starting_structure": "a calculated one from the Alexandria database"}, "values": {"unscreened_plasma_energy_of_free_electrons_eV": 4.03, "least_unscreened_plasma_energy_over_polarisations_eV": 3.95, "polarisation_of_plasmon_and_onset": "none, as they are those of the mean ε", "lowest_plasmon_eV": 11.09, "interband_onset_eV": null, "reflectance_percent": {"450 nm": 29, "550 nm": 46, "633 nm": 60, "650 nm": 62}, "permittivity_at_633_nm": {"ε1": -7.0, "ε2": 10}, "dip_in_reflectance": {"wavelength_nm": 420, "reflectance_percent": 27}, "interband_ε2": {"0.5 eV": 99, "0.75 eV": 65, "1 eV": 44, "1.25 eV": 25, "1.5 eV": 18, "2 eV": 9.8, "3 eV": 6.1, "5 eV": 14}, "plasmonic_quality_−ε1/ε2_at_633_nm": 0.67, "colour_CIELAB": {"L*": 74, "a*": 7, "b*": 21, "C*": 23}, "sunlight_absorbed_by_an_opaque_piece_percent": 40, "daylight_through_a_10_nm_film_percent": 46, "width_of_hyperbolic_range_eV": 0.0, "absorption_of_a_small_sphere_in_water_um2_per_um3": {"400 to 700 nm": 23, "700 to 1350 nm": 5.1}, "mean_interband_ε2_from_800_to_2500_nm": 47}, "ground_state": {"method": "r²SCAN", "program": "dft", "energy_above_hull_meV_per_atom": 2, "magnetic_order": "none"}, "notes_on_the_results": {"notes": ["The free electrons' plasma energy is 4.03 eV (4.1 along a, 3.9 along b and 4.1 along c). The mean ε₁ first rises through zero at 2.43 eV, but with an ε₂ of 6.7 that is too damped to count as a plasmon. The lowest zero that is sharp, or has little loss, is the plasmon at 11.09 eV.", "Up to 8 eV, the mean ε₂ of the transitions between bands has a local peak of 25 at 4.5 eV. It is already over 1 at 0.3 eV, the lowest energy that is looked at, so no onset is given. A clear window, in which it stays under 1 just above the plasmon, is looked for only where the plasmon lies under 5 eV.", "Between 0.5 and 5 eV, a small sphere of it in water absorbs with its most prominent peak at 2.33 eV, where its cross-section for each volume is 33 μm² per μm³ and ε is −1.5 + 7.0i. The sphere's plasmon needs ε₁ near −3.5 and a small ε₂."]}, "run_times": {"this_property": ["r²SCAN single point with independent-particle optics (12 atoms, 320 k-points, 80-point k-mesh for the optics, 206 bands, k·p interpolation between the k-points): 2.3 min on 4 vCPUs (AMD EPYC)."]}}